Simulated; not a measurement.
{"formula": "HfZrO4", "space_group": "Cmmm", "property": "Bader charges", "method": {"name": "r²SCAN, with Bader's analysis of the density", "program": "our DFT code", "known_error": "In our tests on over 100 crystals, our DFT code's and VASP's mean charges of an element differed by 0.01 e in the median, and by about 0.3 e at most, in perchlorates, where our DFT code's match a calculation with all the electrons."}, "notes": ["A Bader charge is not an oxidation state: in a salt it's usually smaller, and in an alloy it also counts how the atoms share the space.", "Our own script averages the atoms' charges, and gives any maximum of the density on a bond between two like atoms of a non-metal or metalloid to those atoms.", "The values leave out spin–orbit coupling.", "The remaining notes are on the crystal's structure and ground state.", "The gap in r²SCAN is typically 20 to 30% too narrow, by our tests."], "caution": "The crystal's structure or ground state is in some doubt; see the notes after the results.", "structure": {"cell": {"a": 6.856, "b": 6.871, "c": 3.239}, "sites": [["Hf", "2a", 0, 0, 0], ["Zr", "2c", 0.5, 0, 0.5], ["O", "4g", 0.3043, 0, 0], ["O", "4j", 0, 0.1935, 0.5]], "relaxed_in": "r²SCAN", "starting_structure": "a calculated one from the Materials Project"}, "values": {"mean_charges_e": {"Hf": 2.75, "Zr": 2.71, "O": -1.37}, "mean_basin_volumes_Å3": {"Hf": 10.1, "Zr": 10.1, "O": 14.0}}, "ground_state": {"method": "r²SCAN", "program": "our DFT code", "energy_above_hull_meV_per_atom": 52, "magnetic_order": "none"}, "notes_on_the_results": {"notes": ["The remaining notes are on the crystal's structure and ground state.", "Another structure of this formula, one from the Materials Project in space group I4_1md, lies 15 meV per atom below the crystal."]}, "run_times": {"this_property": ["Our DFT code, r²SCAN single point with Bader charges (6 atoms, 512 k-points): 14 s on 4 vCPUs (AMD EPYC)."]}}